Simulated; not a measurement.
{"reaction": "[TiCl₅(H₂O)]⁻ + Cl⁻ ⇌ [TiCl₆]²⁻ + H₂O", "what": "Binding of Cl⁻, to give Ti(IV) with 6 × chloride, at a net charge of −2", "ligand": {"name": "chloride", "as_a_neutral_molecule": "HCl", "SMILES_without_its_movable_protons,_and_with_its_donors_numbered": "[Cl-:1]"}, "about": "An equilibrium in water at 25 °C and infinite dilution, of the sort that decides what wet etches, cleans and polishes dissolve and keep in solution. A complex here has one central atom, and is given in its lowest form found, with whatever number of bound waters that has. Ions and ligands are crossed to fill series, so many of these species would really precipitate, polymerise or react further, or form too slowly to be seen, and none of that is considered.", "series": ["Binding of Cl⁻, to give M(IV) with 6 × chloride, at a net charge of −2", "Binding of L, with a charge of −1, to give Ti(IV) with 6 × L, at a net charge of −2", "Binding of Cl⁻, to give Ti(IV) with n × chloride, at a net charge of +4 − n"], "method": {"solvent": "There are two models of the water, both inside a continuum. The fuller one gives each solute 12 explicit outer waters, beyond any that are bound to its centre. The other has no outer waters. The continuum has no hydrogen bonds, and hydrates small or highly charged ions too weakly, so without outer waters a reaction that neutralises charge is often too favourable by many powers of ten.", "structures": "The learned potential OrbMol-v2, with a cheap continuum and corrections from DFT, searched the number of bound waters, the donors, the protons' places, the shape and the conformation. The lowest forms were then relaxed in B3LYP-D4 by PySCF, in C-PCM water with SMD's radii, with def2-SVP on H to F, def2-TZVP on heavier atoms (less the main groups' f functions), and diffuse functions on N, chalcogens and halogens. They were ranked by their free energy in ωB97M-V, the main method, less 8 kJ/mol for each bound water, which is our estimate of its gain from outer waters. The lowest was given outer waters, as were any close second and any likely form with one or two more bound waters, which may last only among outer ones. The lowest of those was then taken, by that method and the potential's vibrations, or by DFT's own where those were in doubt. It's used in every method. The model with no outer waters uses the form from which that cluster was begun, which needn't be its own lowest. Except under its clusters, a species is described below as it is with no outer waters.", "outer_waters": "The learned potential searched about 250 arrangements of the outer waters on that form, and B3LYP-D4 relaxed the whole of the likeliest cluster in which the solute keeps its protons and ligands. Its vibrations are from one-sided differences of DFT's forces, less the potential's estimate of their anharmonic error. A solute X has the chemical potential of X(H₂O)₁₂, less that of (H₂O)₁₂ at a twelfth of the liquid's concentration. One minimum so stands for the liquid's many arrangements. Bound waters may come off as it relaxes, which leaves more than 12 outer ones, and those further ones are subtracted at water's own chemical potential. The solute's conformation isn't searched again among the waters, so it may keep an inner hydrogen bond that they would really open. A free ligand, or an ion with only water's ligands, usually has the mean of two or three independent searches. Any CCSD(T) value with outer waters is ωB97M-V's, plus what CCSD(T) changes in the reaction without them, in which each proton is for this counted as H₃O⁺ less H₂O. There is none if a species has another form among the waters.", "free_energies": "All methods share the terms for nuclear motion: a rigid rotor with B3LYP-D4's unscaled harmonic vibrations, from differences of its forces, with Grimme's free-rotor entropy for modes under about 100 cm⁻¹. Small imaginary wavenumbers, which waters' nearly free turns often give, count as real. The terms include the spin's multiplicity and the symmetry number, which for a complex and its clusters is that of its donors on the nearest ideal polyhedron, halved if it's chiral and its ligand isn't. A linear complex has the whole molecule's, if that is larger. Other forms, conformers and orbital degeneracy aren't counted. Solutes are at 1 mol/L, and water is the pure liquid.", "stand_ins": "So it searched again, with a closed-shell element standing in for the centre, for the forms and outer waters of [TiCl₅(H₂O)]⁻, and for the forms and outer waters of [TiCl₆]²⁻. DFT relaxed both results with the real element, and the second was taken if it was clearly lower or a new form.", "energies": "Final energies are single points by PySCF, in the def2-TZVPD basis with density fitting, in SMD's continuum of water at 25 °C, with SMD18's radii for Br and I and at least 2 Å for each metal. Elements past Kr have def2's scalar-relativistic core potentials, and there is no other relativity, no spin–orbit coupling and no counterpoise correction. The second continuum is C-PCM, with 1.2 times the van der Waals radii (1.32 Å for H, and at least 2.4 Å for metals) and no surface tensions. The values in a vacuum are on the same structures. There most ions with two or more negative charges don't bind their last electrons, which only the basis holds in. CCSD(T) is a composite estimate of its basis limit in a vacuum, with ωB97M-V's solvation energy added: Hartree–Fock in quadruple zeta, MP2's correlation extrapolated from triple and quadruple zeta (both by PySCF), and Psi4's DLPNO-CCSD(T) less its local MP2 in triple zeta, with its normal cut-offs, but for a tight one on pairs and looser ones on triples. The bases are jun-cc-pV(n+d)Z for H, B to F and Al to Cl, cc-pwCVnZ for the d block, and aug-cc-pwCVnZ less its highest diffuse shell for the heavier p block, with core potentials from Cu on. The d block's outer cores and the heavier p block's d shells are correlated, and other cores are frozen. On 14 small reactions of ours, the local approximation was 0.014 eV (0.6% of their mean size) from canonical CCSD(T) on average, and at most 0.04 eV (3%), and bound every complex a little too weakly. The local approximation can err more for a metal's oxo ions than for other species. On seven such reactions it was within 0.04 eV of canonical CCSD(T) for four, and off by 1.0, 2.2 and 2.3 powers of ten for the rest, the last being for HMnO₄'s pKa with no outer waters, which it puts at −2.0 against the canonical −4.3 (about 50% off).", "water": "With outer waters, a water molecule's chemical potential is the step from (H₂O)₁₂ to (H₂O)₁₃, by the means of about 16 searches of each. Without them, it's that of one molecule in the continuum, at 55.34 mol/L.", "properties": "Charges, spins and Wiberg's bond orders are of ωB97M-V's orbitals in SMD, in intrinsic atomic orbitals that are built on the free atoms' Hartree–Fock orbitals. The frontier levels are that calculation's too, where the lowest empty one is often a diffuse state, and the dipole is about the centre of mass.", "tests": "Of 464 species that were searched again with twice the starts, 13 came out over 14 kJ/mol lower with outer waters, which is 2.5 powers of ten in a constant, and 13 as much higher. The largest fall was 25 kJ/mol. Of 925 searches of outer waters on ions that had several, 1 ended over 25 kJ/mol above their middle one, or the lower of two. Such a stray is left out, but wouldn't be noticed in a complex with a ligand, which nearly always has only one. In 189 reactions with no outer waters, ωB97M-V/def2-QZVPPD was 2.9 kJ/mol from the main method on average (4.2% of their free energies' mean size). In 189 reactions with no outer waters, ωB97M-V by Psi4 was 0.9 kJ/mol from the main method on average (1.3% of their free energies' mean size).", "runs": "The runs below include those on rival forms, whose warnings needn't apply to the forms that are used."}, "results": [{"model": "with 12 outer waters", "equation": "[TiCl₅(H₂O)]⁻ + Cl⁻ ⇌ [TiCl₆]²⁻ + H₂O", "known_error": "Against 553 binding constants that were measured, or follow from measured constants, ωB97M-V's values with 12 outer waters were 2.5 powers of ten off on average (50% of their mean size), with a mean error of +1.8. The other methods' average misses were: PBE0-D3(BJ) 3.3, r²SCAN-D4 2.9, CCSD(T) 2.5 (on 131). Between like-charged cases that differ only in the ion or the ligand, the 2741 changes were off by 67% of their measured mean size, and 92% of the 1754 of a power of ten or more had the right sign. Within one oxidation state, the 2708 changes were off by 67% of their measured mean size, and 92% of the 1736 of a power of ten or more had the right sign. The check of ωB97M-V, whose marks were 2 powers of ten, 50% and 85%, was missed. For the 270 with a ligand that we class, like this one, as binding by one donor, the mean error was +0.3, with a standard deviation of 1.9. For the 12 with this case's charges, the mean error was −0.8, with a standard deviation of 2.0. For the 39 with this ligand, the mean error was −1.0, with a standard deviation of 2.0. Too few have this ion to give an error for those.", "scatter": "Independent searches of one solute's outer waters scatter by about 6 kJ/mol, which here is a standard deviation of about 1.5 in the value.", "log₁₀ K of binding": {"ωB97M-V": -4.9, "PBE0-D3(BJ)": -5.1, "r²SCAN-D4": -6.3, "CCSD(T)": -3.2}, "agreement": "The 4 methods agree in sign, and span 3.1, or 63% of ωB97M-V's value. They share the structures and the model of the water, whose errors aren't in that spread."}, {"model": "with no outer waters", "equation": "[TiCl₅(H₂O)]⁻ + Cl⁻ ⇌ [TiCl₆]²⁻ + H₂O", "known_error": "Against 553 binding constants that were measured, or follow from measured constants, ωB97M-V's values with no outer waters were 9.3 powers of ten off on average (185% of their mean size), with a mean error of +9.3. The other methods' average misses were: PBE0-D3(BJ) 10.0, r²SCAN-D4 10.1, LC-ωPBE-D3(BJ) 10.4, CCSD(T) 9.1 (on 188). Between like-charged cases that differ only in the ion or the ligand, the 2741 changes were off by 121% of their measured mean size, and 93% of the 1754 of a power of ten or more had the right sign. Within one oxidation state, the 2708 changes were off by 120% of their measured mean size, and 93% of the 1736 of a power of ten or more had the right sign. The check of ωB97M-V, whose marks were 2 powers of ten, 50% and 85%, was missed. For the 270 with a ligand that we class, like this one, as binding by one donor, the mean error was +6.9, with a standard deviation of 5.1. For the 12 with this case's charges, the mean error was +3.5, with a standard deviation of 5.4. For the 39 with this ligand, the mean error was +8.3, with a standard deviation of 4.2. Too few have this ion to give an error for those.", "log₁₀ K of binding": {"ωB97M-V": 2.0, "PBE0-D3(BJ)": 2.5, "r²SCAN-D4": 2.1, "LC-ωPBE-D3(BJ)": 2.3, "CCSD(T)": 3.7}, "agreement": "The 5 methods agree in sign, and span 1.7, or 85% of ωB97M-V's value. They share the structures and the model of the water, whose errors aren't in that spread.", "in_another_continuum": {"ωB97M-V in C-PCM": 1.2}}], "free_energy's_parts_kJ_per_mol": {"ωB97M-V energy in a vacuum": 203.8, "ωB97M-V SMD solvation": -214.3, "B3LYP-D4 nuclear motion, with spin and symmetry": -1.2, "total with no outer waters": -11.7, "ωB97M-V change to the model with outer waters": 39.6, "total with 12 outer waters": 27.9}, "species": [{"species": "[TiCl₅(H₂O)]⁻", "spin": "singlet", "coordination_number": 6, "shape": "octahedral", "opposite_each_other": ["Cl and Cl", "Cl and Cl", "Cl and H₂O"], "bonds_to_the_centre": [{"donor": "Cl", "B3LYP-D4_lengths_Å": [2.268, 2.338, 2.339, 2.343, 2.354], "ωB97M-V_bond_orders": [0.97, 0.78, 0.78, 0.78, 0.75]}, {"donor": "H₂O", "B3LYP-D4_lengths_Å": [2.215], "ωB97M-V_bond_orders": [0.28]}], "ωB97M-V_charges_e": {"Ti": 1.04, "Cl, on average": -0.44, "H₂O": 0.17}, "most_positive_proton": {"on": "O", "ωB97M-V_charge_e": 0.434, "B3LYP-D4_bond_length_Å": 0.972}, "ωB97M-V_levels_eV": {"highest filled": -9.7, "lowest empty": -1.115}, "ωB97M-V_dipole_D": 6.12, "ωB97M-V_SMD_solvation_energy_kJ_per_mol": -214.1, "CCSD_T1_diagnostic": 0.0235, "B3LYP-D4_zero_point_energy_kJ_per_mol": 80.5, "symmetry_number": 4, "searched": {"relaxations by the learned potential": 528, "constitutions ranked by DFT": 14, "forms that DFT began to relax": 12}, "other_forms": [{"form": "[TiCl₅]⁻", "spin": "singlet", "shape": "trigonal bipyramidal", "donors": {"Cl": 5}, "free_energy_above_it_with_no_outer_waters_kJ_per_mol": {"ωB97M-V": 19.0, "PBE0-D3(BJ)": 12.2, "r²SCAN-D4": 15.1, "LC-ωPBE-D3(BJ)": 16.2}}], "its_clusters_with_outer_waters": [{"hydrogen_bonds_given_to_the_outer_waters": 2, "hydrogen_bonds_taken_from_them": 4, "ωB97M-V_charge_on_them_e": 0.05, "B3LYP-D4_bonds_to_the_centre_Å": {"Cl": [2.286, 2.333, 2.347, 2.361, 2.38], "H₂O": [2.098]}, "ωB97M-V_chemical_potential_less_that_with_no_outer_waters_kJ_per_mol": -1.7}]}, {"species": "Cl⁻", "spin": "singlet", "ωB97M-V_most_negative_donor's_charge_e": -1.0, "ωB97M-V_levels_eV": {"highest filled": -8.9, "lowest empty": 2.17}, "ωB97M-V_dipole_D": 0.0, "ωB97M-V_SMD_solvation_energy_kJ_per_mol": -269.7, "CCSD_T1_diagnostic": 0.0066, "B3LYP-D4_zero_point_energy_kJ_per_mol": 0.0, "symmetry_number": 1, "its_clusters_with_outer_waters": [{"hydrogen_bonds_given_to_the_outer_waters": 0, "hydrogen_bonds_taken_from_them": 4, "ωB97M-V_charge_on_them_e": -0.25, "ωB97M-V_chemical_potential_less_that_with_no_outer_waters_kJ_per_mol": -32.2}, {"hydrogen_bonds_given_to_the_outer_waters": 0, "hydrogen_bonds_taken_from_them": 4, "ωB97M-V_charge_on_them_e": -0.27, "ωB97M-V_chemical_potential_less_that_with_no_outer_waters_kJ_per_mol": -30.5}, {"hydrogen_bonds_given_to_the_outer_waters": 0, "hydrogen_bonds_taken_from_them": 4, "ωB97M-V_charge_on_them_e": -0.26, "ωB97M-V_chemical_potential_less_that_with_no_outer_waters_kJ_per_mol": -31.9}]}, {"species": "[TiCl₆]²⁻", "spin": "singlet", "coordination_number": 6, "shape": "octahedral", "bonds_to_the_centre": [{"donor": "Cl", "B3LYP-D4_lengths_Å": [2.374, 2.374, 2.374, 2.375, 2.375, 2.376], "ωB97M-V_bond_orders": [0.72, 0.72, 0.72, 0.72, 0.72, 0.72]}], "ωB97M-V_charges_e": {"Ti": 1.0, "Cl, on average": -0.5}, "ωB97M-V_levels_eV": {"highest filled": -9.379, "lowest empty": -0.77}, "ωB97M-V_dipole_D": 0.01, "ωB97M-V_SMD_solvation_energy_kJ_per_mol": -667.3, "CCSD_T1_diagnostic": 0.0228, "B3LYP-D4_zero_point_energy_kJ_per_mol": 16.9, "B3LYP-D4_symmetric_stretch_of_the_bonds_to_the_centre_cm⁻¹": 305, "symmetry_number": 24, "searched": {"relaxations by the learned potential": 528, "constitutions ranked by DFT": 7, "forms that DFT began to relax": 3}, "B3LYP-D4_harmonic_wavenumbers_cm⁻¹": "86 88 90 160 162 163 174 174 176 207 207 278 279 280 305", "B3LYP-D4_atoms_Å": "Ti 0.000 0.000 0.000; Cl -1.092 -0.373 -2.074; Cl 1.207 -2.028 -0.276; Cl -1.207 2.027 0.276; Cl 1.729 1.178 -1.122; Cl 1.092 0.373 2.074; Cl -1.729 -1.179 1.122", "its_clusters_with_outer_waters": [{"hydrogen_bonds_given_to_the_outer_waters": 0, "hydrogen_bonds_taken_from_them": 5, "ωB97M-V_charge_on_them_e": -0.23, "B3LYP-D4_bonds_to_the_centre_Å": {"Cl": [2.313, 2.339, 2.363, 2.366, 2.397, 2.436]}, "ωB97M-V_chemical_potential_less_that_with_no_outer_waters_kJ_per_mol": -2.8}], "the_first_cluster's_B3LYP-D4_atoms_Å": "Ti 0.000 0.000 0.000; Cl -0.823 -0.695 -2.076; Cl 0.683 -2.292 0.461; Cl -0.635 2.194 -0.370; Cl 2.136 0.311 -0.962; Cl 0.876 0.603 2.148; Cl -2.069 -0.561 1.001; O -1.377 -5.520 1.120; H -0.648 -5.887 0.567; H -0.924 -5.063 1.859; O 2.862 -4.588 2.891; H 1.908 -4.406 3.030; H 3.221 -3.752 2.520; O 4.152 -3.769 -0.976; H 4.138 -3.180 -0.191; H 3.440 -3.418 -1.563; O -2.262 -3.603 -0.627; H -1.977 -4.263 0.057; H -2.050 -2.734 -0.245; O -0.085 -4.382 -2.341; H 0.207 -5.134 -1.776; H -0.810 -3.975 -1.819; O 3.692 -2.340 1.410; H 2.770 -2.201 1.107; H 3.977 -1.445 1.705; O -4.947 -3.775 -1.209; H -3.991 -3.717 -0.968; H -5.400 -3.944 -0.370; O 2.131 -2.746 -2.603; H 1.943 -1.908 -2.147; H 1.316 -3.294 -2.472; O 0.644 -6.402 -0.566; H 1.558 -6.246 -0.191; H 0.628 -7.329 -0.847; O 3.076 -5.904 0.435; H 3.469 -5.181 -0.114; H 2.977 -5.500 1.330; O 4.104 0.288 2.204; H 3.155 0.501 2.095; H 4.553 0.816 1.527; O 0.074 -3.994 3.032; H -0.327 -3.655 3.847; H 0.123 -3.226 2.426"}], "run_times": ["a search by a learned potential (OrbMol-v2, with a cheap continuum), with single points by B3LYP-D4 in C-PCM water in PySCF, 3 runs (3 to 15 atoms): 18 to 144 s each on 8 vCPUs (AMD EPYC).", "relaxation of the likeliest forms by B3LYP-D4 in C-PCM water, in PySCF, 4 runs (7 to 12 atoms): 55 to 272 s each on 8 vCPUs (AMD EPYC).", "a search by a learned potential (OrbMol-v2, with a cheap continuum), with single points and forces by B3LYP-D4 in C-PCM water in PySCF, 2 runs (13 to 15 atoms): 128 s each on 8 vCPUs (AMD EPYC).", "a search by a learned potential (OrbMol-v2, with a cheap continuum and a closed-shell stand-in for the centre), with single points and forces by B3LYP-D4 in C-PCM water in PySCF, 2 runs (10 to 12 atoms): 90 to 155 s each on 8 vCPUs (AMD EPYC).", "relaxation of the likeliest forms by B3LYP-D4 in C-PCM water, in PySCF (3 atoms): 17 s on 4 vCPUs (AMD EPYC).", "vibrations by B3LYP-D4 in C-PCM water, in PySCF, 2 runs (3 to 6 atoms): 5 to 130 s each on 4 vCPUs (AMD EPYC).", "def2-TZVPD single points in PySCF, in four functionals in SMD water, and in ωB97M-V also in C-PCM and a vacuum, 7 runs (1 to 9 atoms): 9 to 345 s each on 4 vCPUs (AMD EPYC).", "vibrations by B3LYP-D4 in C-PCM water, in PySCF, 2 runs (7 to 9 atoms): 72 to 131 s each on 16 vCPUs (AMD EPYC, Intel Xeon).", "a search for forms with more bound waters by a learned potential (OrbMol-v2, with a cheap continuum), with single points by B3LYP-D4 in C-PCM water in PySCF, 2 runs (10 to 12 atoms): 44 to 52 s each on 8 vCPUs (AMD EPYC, Intel Xeon).", "a search of outer waters by a learned potential (OrbMol-v2, with a cheap continuum), 5 runs (37 to 45 atoms): 419 to 733 s each on 32 vCPUs (AMD EPYC).", "relaxation with outer waters by B3LYP-D4 in C-PCM water, in PySCF, 7 runs (37 to 45 atoms): 310 to 1,294 s each on 16 vCPUs (AMD EPYC, Intel Xeon).", "a search of outer waters by a learned potential (OrbMol-v2, with a cheap continuum), with a closed-shell stand-in for the centre, 2 runs (43 to 45 atoms): 512 to 889 s each on 32 vCPUs (AMD EPYC, Intel Xeon).", "vibrations with outer waters by B3LYP-D4 in C-PCM water, in PySCF, 7 runs (37 to 45 atoms): 642 to 1,985 s each on 32 vCPUs (AMD EPYC, Intel Xeon).", "def2-TZVPD single points in PySCF, in three functionals in SMD water, 2 runs (43 to 45 atoms): 1,029 to 1,295 s each on 16 vCPUs (AMD EPYC, Intel Xeon).", "single point by B3LYP-D4 in C-PCM water, in PySCF (1 atoms): 11 s on 4 vCPUs (AMD EPYC).", "def2-TZVPD single points in PySCF, in three functionals in SMD water, 3 runs (37 atoms): 535 to 639 s each on 8 vCPUs (AMD EPYC, Intel Xeon)."]}